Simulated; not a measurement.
{"series": "A lone F atom going under conductors' faces", "what_changes": "the face", "about": "These values are gathered from the members' own records, and the series may have further members that aren't given here. A pair of members is compared in the methods that have both. The methods disagree on it if two put it in opposite orders, each by more than any stated margin, and it's otherwise too close to tell if one is within that margin. Signs are counted likewise. A percentage is null where the mean size is within the margin. Agreement between methods doesn't show that they're right.", "quantities": [{"quantity": "the shallow state's energy over that on the face, in eV"}, {"quantity": "the deep state's energy over that on the face, in eV", "methods_and_checks": ["Plane-wave PAW DFT in VASP 6.6.1, with its usual datasets at 450 eV. rev-vdW-DF2 made the structures, from the proposals of the learned potential PET-MAD. RPBE, BEEF-vdW and r²SCAN+rVV10 are single points on those, with all lengths scaled to each one's own lattice. The face is an ideal one, in a small cell with no other defect, and energies are electronic unless they say otherwise. The shallow zone is the first 2 to 3 Å under the face, and the deep one the next as many. The values are for one atom going under, while any others stay on the face. Our check against measurements, mostly quoted ones, had only lone atoms in pure metals, with no halogen and only two on a lattice site. It added the interstitials' zero-point energies. For the deepest H's energy against the enthalpy of solution in the bulk, in 14 cases (H), rev-vdW-DF2 was off by a mean 0.11 eV (24% of their mean size), and by 21% in the changes between them, which met our mark. The first figure is 42% in RPBE, 52% in BEEF-vdW and 23% in r²SCAN+rVV10. For the face's state against the deepest, beside the enthalpy of segregation, in 15 cases (C, S, Si and H), rev-vdW-DF2 was off by a mean 0.29 eV (23% of their mean size), and by 56% in the changes between them, which missed our mark. The first figure is 25% in RPBE, 25% in BEEF-vdW and 30% in r²SCAN+rVV10. Those on a lattice site were off by 0.70 eV (50%) and 0.75 eV (79%), against measurements that we had marked beforehand as weak. For the barriers against measured ones, most of which are of diffusion in the bulk and were set beside the inner hop's, in 15 cases (C, H, N and O), rev-vdW-DF2 was off by a mean 0.24 eV (18% of their mean size), and by 34% in the changes between them, which missed our mark. The first figure is 17% in RPBE, 19% in BEEF-vdW and 19% in r²SCAN+rVV10."], "agreement": {"margin": 0.05, "all methods": {"on_each_pair's_order": {"agree": 1532, "disagree": 68, "too_close_to_tell": 53}}, "RPBE against rev-vdW-DF2": {"on_each_pair's_order": {"agree": 1569, "disagree": 32, "too_close_to_tell": 52}, "mean_difference": 0.18, "mean_absolute_difference_as_percent_of_the_mean_size": 4.9}, "BEEF-vdW against rev-vdW-DF2": {"on_each_pair's_order": {"agree": 1564, "disagree": 44, "too_close_to_tell": 45}, "mean_difference": 0.101, "mean_absolute_difference_as_percent_of_the_mean_size": 4.7}, "r²SCAN+rVV10 against rev-vdW-DF2": {"on_each_pair's_order": {"agree": 1562, "disagree": 36, "too_close_to_tell": 55}, "mean_difference": 0.174, "mean_absolute_difference_as_percent_of_the_mean_size": 4.6}}}, {"quantity": "the barrier from the face to the shallow state, in eV", "methods_and_checks": ["Plane-wave PAW DFT in VASP 6.6.1, with its usual datasets at 450 eV. rev-vdW-DF2 made the structures, from the proposals of the learned potential PET-MAD. RPBE, BEEF-vdW and r²SCAN+rVV10 are single points on those, with all lengths scaled to each one's own lattice. The face is an ideal one, in a small cell with no other defect, and energies are electronic unless they say otherwise. The shallow zone is the first 2 to 3 Å under the face, and the deep one the next as many. The values are for one atom going under, while any others stay on the face. Our check against measurements, mostly quoted ones, had only lone atoms in pure metals, with no halogen and only two on a lattice site. It added the interstitials' zero-point energies. For the deepest H's energy against the enthalpy of solution in the bulk, in 14 cases (H), rev-vdW-DF2 was off by a mean 0.11 eV (24% of their mean size), and by 21% in the changes between them, which met our mark. The first figure is 42% in RPBE, 52% in BEEF-vdW and 23% in r²SCAN+rVV10. For the face's state against the deepest, beside the enthalpy of segregation, in 15 cases (C, S, Si and H), rev-vdW-DF2 was off by a mean 0.29 eV (23% of their mean size), and by 56% in the changes between them, which missed our mark. The first figure is 25% in RPBE, 25% in BEEF-vdW and 30% in r²SCAN+rVV10. Those on a lattice site were off by 0.70 eV (50%) and 0.75 eV (79%), against measurements that we had marked beforehand as weak. For the barriers against measured ones, most of which are of diffusion in the bulk and were set beside the inner hop's, in 15 cases (C, H, N and O), rev-vdW-DF2 was off by a mean 0.24 eV (18% of their mean size), and by 34% in the changes between them, which missed our mark. The first figure is 17% in RPBE, 19% in BEEF-vdW and 19% in r²SCAN+rVV10."], "agreement": {"margin": 0.05, "all methods": {"on_each_pair's_order": {"agree": 650, "disagree": 22, "too_close_to_tell": 31}}, "RPBE against rev-vdW-DF2": {"on_each_pair's_order": {"agree": 669, "disagree": 8, "too_close_to_tell": 26}, "mean_difference": 0.2, "mean_absolute_difference_as_percent_of_the_mean_size": 5.0}, "BEEF-vdW against rev-vdW-DF2": {"on_each_pair's_order": {"agree": 667, "disagree": 11, "too_close_to_tell": 25}, "mean_difference": 0.119, "mean_absolute_difference_as_percent_of_the_mean_size": 4.2}, "r²SCAN+rVV10 against rev-vdW-DF2": {"on_each_pair's_order": {"agree": 667, "disagree": 11, "too_close_to_tell": 25}, "mean_difference": 0.239, "mean_absolute_difference_as_percent_of_the_mean_size": 6.1}}}, {"quantity": "the barrier from the shallow state to the deep state, in eV", "methods_and_checks": ["Plane-wave PAW DFT in VASP 6.6.1, with its usual datasets at 450 eV. rev-vdW-DF2 made the structures, from the proposals of the learned potential PET-MAD. RPBE, BEEF-vdW and r²SCAN+rVV10 are single points on those, with all lengths scaled to each one's own lattice. The face is an ideal one, in a small cell with no other defect, and energies are electronic unless they say otherwise. The shallow zone is the first 2 to 3 Å under the face, and the deep one the next as many. The values are for one atom going under, while any others stay on the face. Our check against measurements, mostly quoted ones, had only lone atoms in pure metals, with no halogen and only two on a lattice site. It added the interstitials' zero-point energies. For the deepest H's energy against the enthalpy of solution in the bulk, in 14 cases (H), rev-vdW-DF2 was off by a mean 0.11 eV (24% of their mean size), and by 21% in the changes between them, which met our mark. The first figure is 42% in RPBE, 52% in BEEF-vdW and 23% in r²SCAN+rVV10. For the face's state against the deepest, beside the enthalpy of segregation, in 15 cases (C, S, Si and H), rev-vdW-DF2 was off by a mean 0.29 eV (23% of their mean size), and by 56% in the changes between them, which missed our mark. The first figure is 25% in RPBE, 25% in BEEF-vdW and 30% in r²SCAN+rVV10. Those on a lattice site were off by 0.70 eV (50%) and 0.75 eV (79%), against measurements that we had marked beforehand as weak. For the barriers against measured ones, most of which are of diffusion in the bulk and were set beside the inner hop's, in 15 cases (C, H, N and O), rev-vdW-DF2 was off by a mean 0.24 eV (18% of their mean size), and by 34% in the changes between them, which missed our mark. The first figure is 17% in RPBE, 19% in BEEF-vdW and 19% in r²SCAN+rVV10."], "agreement": {"margin": 0.05, "all methods": {"on_each_pair's_order": {"agree": 287, "disagree": 6, "too_close_to_tell": 32}}, "RPBE against rev-vdW-DF2": {"on_each_pair's_order": {"agree": 298, "disagree": 0, "too_close_to_tell": 27}, "mean_difference": -0.0419, "mean_absolute_difference_as_percent_of_the_mean_size": 5.3}, "BEEF-vdW against rev-vdW-DF2": {"on_each_pair's_order": {"agree": 297, "disagree": 1, "too_close_to_tell": 27}, "mean_difference": -0.00192, "mean_absolute_difference_as_percent_of_the_mean_size": 4.2}, "r²SCAN+rVV10 against rev-vdW-DF2": {"on_each_pair's_order": {"agree": 293, "disagree": 5, "too_close_to_tell": 27}, "mean_difference": 0.0458, "mean_absolute_difference_as_percent_of_the_mean_size": 7.1}}}, {"quantity": "the barrier from the face to the deep state, in eV", "methods_and_checks": ["Plane-wave PAW DFT in VASP 6.6.1, with its usual datasets at 450 eV. rev-vdW-DF2 made the structures, from the proposals of the learned potential PET-MAD. RPBE, BEEF-vdW and r²SCAN+rVV10 are single points on those, with all lengths scaled to each one's own lattice. The face is an ideal one, in a small cell with no other defect, and energies are electronic unless they say otherwise. The shallow zone is the first 2 to 3 Å under the face, and the deep one the next as many. The values are for one atom going under, while any others stay on the face. Our check against measurements, mostly quoted ones, had only lone atoms in pure metals, with no halogen and only two on a lattice site. It added the interstitials' zero-point energies. For the deepest H's energy against the enthalpy of solution in the bulk, in 14 cases (H), rev-vdW-DF2 was off by a mean 0.11 eV (24% of their mean size), and by 21% in the changes between them, which met our mark. The first figure is 42% in RPBE, 52% in BEEF-vdW and 23% in r²SCAN+rVV10. For the face's state against the deepest, beside the enthalpy of segregation, in 15 cases (C, S, Si and H), rev-vdW-DF2 was off by a mean 0.29 eV (23% of their mean size), and by 56% in the changes between them, which missed our mark. The first figure is 25% in RPBE, 25% in BEEF-vdW and 30% in r²SCAN+rVV10. Those on a lattice site were off by 0.70 eV (50%) and 0.75 eV (79%), against measurements that we had marked beforehand as weak. For the barriers against measured ones, most of which are of diffusion in the bulk and were set beside the inner hop's, in 15 cases (C, H, N and O), rev-vdW-DF2 was off by a mean 0.24 eV (18% of their mean size), and by 34% in the changes between them, which missed our mark. The first figure is 17% in RPBE, 19% in BEEF-vdW and 19% in r²SCAN+rVV10."], "agreement": {"margin": 0.05, "all methods": {"on_each_pair's_order": {"agree": 41, "disagree": 1, "too_close_to_tell": 3}}, "RPBE against rev-vdW-DF2": {"on_each_pair's_order": {"agree": 41, "disagree": 0, "too_close_to_tell": 4}, "mean_difference": -0.08, "mean_absolute_difference_as_percent_of_the_mean_size": 4.2}, "BEEF-vdW against rev-vdW-DF2": {"on_each_pair's_order": {"agree": 43, "disagree": 0, "too_close_to_tell": 2}, "mean_difference": -0.189, "mean_absolute_difference_as_percent_of_the_mean_size": 5.7}, "r²SCAN+rVV10 against rev-vdW-DF2": {"on_each_pair's_order": {"agree": 43, "disagree": 1, "too_close_to_tell": 1}, "mean_difference": 0.18, "mean_absolute_difference_as_percent_of_the_mean_size": 3.7}}}]}